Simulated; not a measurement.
{"formula": "PdZnInGa", "space_group": "Cm", "property": "optical response and colour of a metal", "method": {"name": "r²SCAN", "program": "dft", "known_error": "In our tests on 21 metals, its reflectance near 633 nm missed the measured one by 4 percentage points in the median, but by 19 to 28 in copper, TiN and AuAl₂, and in an earlier test by 38 in VN."}, "notes": ["The spectrum is that of independent particles, without local fields or spin–orbit coupling. The free electrons' damping isn't calculated, but taken as 0.1 eV. The transitions between bands are smeared by 0.1 eV, and their lifetimes, which would smooth peaks and dips, are left out.", "A reflectance is a flat surface's at normal incidence, and the colour is that of its mirror reflection in daylight. They and ε are means over polarisations. The film is free-standing and has that mean ε, and the sunlight is AM1.5G. The sphere is far smaller than the wavelength, and a value for a range is a mean over photon energy.", "The lowest plasmon is taken as the first energy at which ε₁ rises through zero with an ε₂ under 2, or under 5 if that zero is sharp. The strongest peak of energy loss can lie far higher. Over 8 eV ε₁ often grazes zero, so the plasmon can be many eV wide, and another zero could have counted. Its energy hasn't been tested against measurement."], "values": {"unscreened_plasma_energy_of_free_electrons_eV": 6.66, "least_unscreened_plasma_energy_over_polarisations_eV": 6.37, "polarisation_of_plasmon_and_onset": "none, as they are those of the mean ε", "lowest_plasmon_eV": 12.72, "interband_onset_eV": null, "reflectance_percent": {"450 nm": 63, "550 nm": 68, "633 nm": 68, "650 nm": 68}, "permittivity_at_633_nm": {"ε1": -13, "ε2": 27}, "interband_ε2": {"0.5 eV": 17, "0.75 eV": 36, "1 eV": 36, "1.25 eV": 31, "1.5 eV": 36, "2 eV": 26, "3 eV": 14, "5 eV": 5.9}, "plasmonic_quality_−ε1/ε2_at_633_nm": 0.48, "colour_CIELAB": {"L*": 86, "a*": 0, "b*": 4, "C*": 4}, "sunlight_absorbed_by_an_opaque_piece_percent": 31, "daylight_through_a_10_nm_film_percent": 18, "width_of_hyperbolic_range_eV": 0.0, "absorption_of_a_small_sphere_in_water_um2_per_um3": {"400 to 700 nm": 13, "700 to 1350 nm": 3.9}, "mean_interband_ε2_from_800_to_2500_nm": 32}, "structure": {"cell": {"a": 8.61, "b": 3.385, "c": 6.102, "beta": 127.11}, "sites": [["Pd", "2a", 0, 0, 0], ["Zn", "2a", 0.3671, 0, 0.19], ["In", "2a", 0.7513, 0, 0.4499], ["Ga", "2a", 0.6148, 0, 0.7866]], "relaxed_in": "r²SCAN", "starting_structure": "a calculated one from the Alexandria database"}, "ground_state": {"method": "r²SCAN", "program": "dft", "energy_above_hull_meV_per_atom": 96, "magnetic_order": "none"}, "notes_on_the_results": {"notes": ["The free electrons' plasma energy is 6.66 eV (7.0 at 57° from a, 6.6 at 20° from c and 6.4 along b). With the transitions between bands, the lowest plasmon lies at 12.72 eV, where the mean ε₁ rises through zero and ε₂, with the free electrons' part, is 0.94.", "Up to 8 eV, the mean ε₂ of the transitions between bands has local peaks of 39 at 0.9 eV and 38 at 1.6 eV. It is already over 1 at 0.3 eV, the lowest energy that is looked at, so no onset is given. A clear window, in which it stays under 1 just above the plasmon, is looked for only where the plasmon lies under 5 eV.", "At 633 nm, depending on the polarisation, the reflectance runs from 63 to 72%, a contrast of 9 points.", "The absorption of a small sphere of it in water has no strong, clear peak between 0.5 and 5 eV, but rises to 89 μm² per μm³ by 5 eV. The sphere's plasmon needs ε₁ near −3.5 and a small ε₂.", "From 1.35 eV to 1.54 eV, ε₁ is negative for one polarisation and positive for another. But to count as hyperbolic it has to be larger in size than ε₂ in both, and no such range is 0.05 eV wide. Within that stretch it comes nearest at 1.44 eV, where ε is −16 + 41i at 53° from c and 5.7 + 34i along b.", "The remaining notes are on the crystal's structure and ground state.", "The crystal's relaxation began in space group P1 with 4 atoms in the primitive cell, and ended within 0.03 Å of the higher symmetry of space group Cm."]}, "run_times": {"this_property": ["r²SCAN single point with independent-particle optics (4 atoms, 910 k-points, 455-point k-mesh for the optics, 56 bands, k·p interpolation between the k-points): 2.4 min on 4 vCPUs (Intel Xeon)."]}}